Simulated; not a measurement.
{"formula": "Na3Tm3ZrS8", "space_group": "R-3m", "property": "refractive index and optical absorption", "method": {"name": "r²SCAN by independent particles, moved to HSE06's gap, without excitons, local fields, phonons or spin–orbit coupling", "program": "our DFT code", "known_error": "We have no test with 4f electrons held in the core, and in our tests on 54 other crystals with direct gaps over 1.2 eV, it missed the refractive index measured below the gap by 3% on average."}, "notes": ["The 4f electrons of Tm are held in the core, so every transition from or to them is missing, and the real crystal can absorb light below these onsets.", "The onsets share the error of HSE06's gap. In our tests on six semiconductors with 4f electrons in the core, HSE06's gap was narrower than the measured one, mostly an edge of absorption, by 0.35 eV on average and by up to 0.6.", "The remaining notes are on the crystal's structure and ground state.", "Tm is calculated as trivalent, with its 4f electrons held in the core, so their moment and levels are left out. Its PAW file is pslibrary's, regenerated with an added f projector that was set by agreement with VASP.", "Tm's empty 4f level may really lie below the conduction band, and narrow the gap.", "The gap in r²SCAN is usually too narrow, unless a real 4f level lies inside it."], "structure": {"cell": {"a": 7.737, "c": 19.967}, "sites": [["Na", "9d", 0.5, 0, 0.5], ["Tm", "9e", 0.5, 0, 0], ["Zr", "3a", 0, 0, 0], ["S", "6c", 0, 0, 0.2583], ["S", "18h", 0.1605, 0.8395, 0.0726]], "relaxed_in": "r²SCAN", "starting_structure": "a calculated one from the Alexandria database"}, "values": {"refractive_index_at_long_wavelengths": 2.29, "electronic_permittivity": 5.22, "refractive_index_at_589_nm": 2.43, "refractive_index_at_589_nm_by_polarisation": {"across c": 2.5, "along c": 2.28}, "birefringence_at_long_wavelengths": 0.171, "birefringence_at_589_nm": 0.227, "abbe_number": 11, "onset_of_direct_absorption_at_1_per_μm_eV": 2.91, "onset_above_band_gap_eV": 0.15, "onset_of_direct_absorption_at_10_per_μm_eV": 3.51, "direct_absorption_at_589_nm_per_μm": 0, "efficiency_of_an_ideal_solar_cell_0.5_μm_thick_by_direct_absorption_percent": 5.6}, "ground_state": {"method": "r²SCAN", "program": "our DFT code", "energy_above_hull_meV_per_atom": 0, "magnetic_order_without_4f_moments": "none"}, "notes_on_the_results": {"notes": ["Every transition is moved up by 0.55 eV, which makes the least direct gap 2.75 eV, as in HSE06. That is also its band gap.", "The transition across r²SCAN's least direct gap, at Γ, is weak: its Kane energy 2|p|²/m is 0.07 eV, as a mean over polarisations (0.10 across c and 0.00 along c). That is summed over the 2 transitions within about 0.03 eV of the lowest. The first transition at that point whose mean Kane energy is 1 eV or more lies 0.93 eV higher.", "Some polarisation reaches 1 per μm at 2.87 eV, and at 3.04 eV all of them do, a spread of 0.16 eV. By axis, it is first reached at 2.87 eV across c and 3.04 eV along c.", "Up to 10 eV, the mean ε₂, smoothed by 0.1 eV, has peaks of 5.7 at 3.9 eV, 7.5 at 6.7 eV and 7.2 at 7.7 eV.", "Sunlight (AM1.5G) offers 3.5 mA/cm² above the band gap of 2.75 eV, of which a film 500 nm thick on a mirror, with no reflection at its front, absorbs 2.5. With only the radiative loss of a perfect absorber with that gap, a film's efficiency would be 5.6%."]}, "run_times": {"this_property": ["Our DFT code, HSE06 single point with band energies (15 atoms, 3×3×3 k-mesh, bands at 3 k-points): 64 s on 16 vCPUs (Intel Xeon).", "Our DFT code, r²SCAN single point with independent-particle optics (15 atoms, 4×4×4 k-mesh, 145 bands, k·p interpolation between the k-points): 95 s on 4 vCPUs (Intel Xeon).", "Our DFT code, r²SCAN single point with independent-particle optics (15 atoms, 4×4×4 k-mesh, 1 k-point for the optics, 46 empty bands): 25 s on 4 vCPUs (Intel Xeon).", "Together these used 25 vCPU-minutes."]}}